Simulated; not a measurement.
{"case": "Se in place of Si at the interface of MoSi₂(110) on Si(001)", "method": "The results below are calculated by density functional theory, and not measured. Each follows the name of its functional. The learned potential PET-MAD relaxed 277 starting structures. From its lowest and displacements of the best, r²SCAN in our DFT code (PAW, 500 eV, Gaussian smearing of 0.1 eV) relaxed 26 to 0.02 eV/Å on a shifted 3×2 k-mesh, and gave the listed sites' values on 6×4. The slab has a dipole correction. Its two ends are held, at the distance that PET-MAD's relaxation or else the clean cell gave, unless r²SCAN's stress across it was over 0.3 GPa and so reset that. HSE06, also in our DFT code, ran on the whole cell at r²SCAN's structures. Its value is its difference from r²SCAN on 3×2, added to r²SCAN's. Taking that on 2×1 instead moves the energies and shifts that are given by up to 0.07 eV. For 2 of HSE06's sites our DFT code warned that a state with a gap or unpaired electrons might lie lower, which wasn't pursued. Band edges are the bulk crystal's in the same functional, placed in the cell by the potential at its atoms. For the lower density, only each region's lowest site, and any undistorted rival of a distorted one, were relaxed again by r²SCAN in a wider cell, with spin where they had it and values on 2×3. The meshes leave a change of under about 0.03 eV between the densities unresolved. A site has spin only where a moment is given. Nothing has spin–orbit coupling.", "check_against_measurements": "This method failed its check against measurements: r²SCAN missed 14 segregation and partition energies at silicides and germanides by 0.46 eV (root mean square), against 0.28 eV for guessing zero, though nearly all of those rest on one study each and about half weren't at equilibrium. Its shifts at the lowest site missed 22 measured changes in the effective barrier, mostly at unknown densities of dopant, by 0.26 eV, against 0.29 eV for guessing no change, and had the right sign for only 11 of the 15 that were 0.1 eV or more. No measurement tested the segregation energy from the semiconductor's interior, which site is lowest, the barriers themselves, or any value in HSE06 or at the lower density.", "numerical_checks": "In 24 cases at contacts, r²SCAN single points in VASP came within 0.08 eV of our DFT code's for one segregation energy each and any shift, and a finer k-mesh moved those by up to 0.04 eV. A longer search found no lower site for that energy but for a form of Se in Si that only a dense sheet can take. A slab thinner by a fifth moved four dopants' energies at one contact by up to 0.07 eV from the semiconductor's interior and 0.13 eV from the metal's.", "limits": "This is one ordered interface at 0 K, with one dopant atom in each cell. It has no steps, dislocations, vacancies, clusters or second phases, which can dominate a real sample, and nothing tests whether so much of the dopant would dissolve.", "interface": "Calculated figures here are r²SCAN's, unless another method is named. MoSi₂ (C11b, space group I4/mmm, with a = 3.20 and c = 7.82 Å before straining) is laid with its (110) face on Si(001), and its [1 −1 1] direction along the semiconductor's [1 1 0]. The semiconductor has r²SCAN's own lattice, and the contact is strained to fit it, by +2.3% along that direction and −1.8% across it. This orientation was picked because it fits a small cell, and needn't be the one in which a real film grows. The Si ends in a plane of 6 Si, with 2 bonds between those atoms. The next plane has 2 Si, and the one over it 10 Si and 5 Mo. At the interface, 2 Si lie off the contact's own sites, and are counted with it. The bonds from the semiconductor to the contact, up to 1.2 times the sum of the covalent radii, are 8 Si–Si of 2.41 to 2.62 Å and 6 Si–Mo of 2.50 to 2.71 Å. The slab has 29 Å of the semiconductor under 15 Å of the contact. The contact's far face is held on the strained crystal's sites, and is bare. Hydrogen closes every bond of the semiconductor's far face. The learned potential PET-MAD searched over where each crystal ends and how the two lie, with single atoms of Mo and Si added or removed, and r²SCAN relaxed 10 of its lowest structures. The lowest of those was taken. Short anneals with that potential then found no lower arrangement of the same atoms, and in r²SCAN another is only 0.15 eV higher. The search may have missed a lower structure, and kept only abrupt ones, so any mixing or further reaction of the two crystals is left out. The structure wasn't compared with a measured one.", "definitions": "The segregation energy is that of the cell with Se on the lowest site found at the interface, less that with it on the lowest found in one side's interior, both in place of Si. It is negative where the dopant prefers the interface, which reaches from about 3.7 Å under the boundary to 3.2 Å over it. The boundary is the height at which Si, below, meets MoSi₂. The energies in sites count from that lowest site at the interface. Every cell is neutral and has one dopant, so in an interior too the dopants form a sheet. Its carriers can pass to the other side, 1 to 2 nm away, so that reference isn't a bulk crystal's at a set Fermi level. The shift is the doped cell's barrier for electrons less the clean cell's, from the electrostatic potential at the deep atoms of each side, so that it includes any band bending in the first 1 to 2 nm. The barrier for holes changes by as much the other way. A barrier lies between the Fermi level and a band edge of bulk Si, and is negative where the Fermi level is in that band. Se was also tried in place of Mo or as an interstitial, with DFT only where the potential put that near the lowest. Sites that replace different atoms are compared at the chemical potentials that the crystals Si and MoSi₂ set.", "warnings": ["Some of these results are doubtful; see the notes after them."], "dopant_density_in_1e14_per_cm2": 1.12, "segregation_energy_eV": {"from the interior of Si": {"r2SCAN": -2.14, "HSE06": -2.3}, "from the interior of MoSi₂": {"r2SCAN": -2.79, "HSE06": -2.88}}, "electron_barrier_shift_eV": {"r2SCAN": -0.35, "HSE06": -0.45}, "lowest_site_at_the_interface": {"relaxed_in": "r2SCAN", "place": "the third atomic layer of Si", "sort": "in place of Si", "height_over_the_boundary_A": -3.3, "neighbours": "2 Si at 2.37 to 2.38 Å", "replaces_atom": 124}, "partition_energy_eV": {"inside MoSi₂ less inside Si": {"r2SCAN": 0.65, "HSE06": 0.58}}, "barriers_eV": {"r2SCAN": {"clean": {"for electrons": 0.61, "for holes": 0.17}, "doped": {"for electrons": 0.26, "for holes": 0.52}}, "HSE06": {"clean": {"for electrons": 0.82, "for holes": 0.33}, "doped": {"for electrons": 0.37, "for holes": 0.78}}}, "at_a_lower_density_in_r2SCAN": {"dopant_density_in_1e14_per_cm2": 0.56, "segregation_energy_eV": {"from the interior of Si": -2.29, "from the interior of MoSi₂": -2.84}, "electron_barrier_shift_eV": -0.13, "neighbours_at_the_interface": "2 Si at 2.36 to 2.37 Å"}, "sites": [{"relaxed_in": "r2SCAN", "place": "the interior of Si", "sort": "in place of Si", "height_over_the_boundary_A": -13.9, "neighbours": "4 Si at 2.48 to 2.63 Å", "replaces_atom": 96, "counts_as_the_interface": false, "energy_eV": {"r2SCAN": 2.14, "HSE06": 2.3}, "raises_the_upper_ends_levels_against_the_lowers_by_eV": {"r2SCAN": 0.68}}, {"relaxed_in": "r2SCAN", "place": "the seventh atomic layer of Si", "sort": "in place of Si", "height_over_the_boundary_A": -8.5, "neighbours": "4 Si at 2.46 to 2.65 Å", "replaces_atom": 68, "counts_as_the_interface": false, "energy_eV": {"r2SCAN": 1.98}, "raises_the_upper_ends_levels_against_the_lowers_by_eV": {"r2SCAN": 0.56}}, {"relaxed_in": "r2SCAN", "place": "the third atomic layer of Si", "sort": "in place of Si", "height_over_the_boundary_A": -3.3, "neighbours": "2 Si at 2.37 to 2.38 Å", "replaces_atom": 124, "counts_as_the_interface": true, "energy_eV": {"r2SCAN": 0.0, "HSE06": 0.0}, "electron_barrier_shift_eV": {"r2SCAN": -0.35, "HSE06": -0.45}}, {"relaxed_in": "r2SCAN", "place": "the first atomic layer of Si", "sort": "in place of Si", "height_over_the_boundary_A": -0.5, "neighbours": "2 Si at 2.40 to 2.41 Å and 1 Mo at 2.71 Å", "replaces_atom": 144, "moved_off_that_site_A": 0.8, "counts_as_the_interface": true, "energy_eV": {"r2SCAN": 0.53}, "electron_barrier_shift_eV": {"r2SCAN": -0.11}}, {"relaxed_in": "r2SCAN", "place": "the first atomic layer of Si", "sort": "in place of Si", "height_over_the_boundary_A": -0.4, "neighbours": "2 Si at 2.34 to 2.62 Å and 1 Mo at 2.67 Å", "replaces_atom": 120, "counts_as_the_interface": true, "energy_eV": {"r2SCAN": 0.49}, "electron_barrier_shift_eV": {"r2SCAN": -0.09}}, {"relaxed_in": "r2SCAN", "place": "the first atomic layer of Si", "sort": "in place of Si", "height_over_the_boundary_A": -0.4, "neighbours": "2 Si at 2.34 to 2.67 Å and 1 Mo at 2.65 Å", "replaces_atom": 114, "counts_as_the_interface": true, "energy_eV": {"r2SCAN": 0.46}, "electron_barrier_shift_eV": {"r2SCAN": -0.09}}, {"relaxed_in": "r2SCAN", "place": "the interior of MoSi₂", "sort": "in place of Si", "height_over_the_boundary_A": 8.8, "neighbours": "5 Mo at 2.55 to 2.67 Å and 1 Si at 2.65 Å", "replaces_atom": 230, "counts_as_the_interface": false, "energy_eV": {"r2SCAN": 2.79, "HSE06": 2.88}}], "change_in_an_electrons_potential_energy": {"about": "In r²SCAN, with the dopant on that lowest site: the median over the other atoms in slices of 4 Å, against the deep atoms of Si.", "height_over_the_boundary_A": [-29, -26, -22, -18, -14, -10, -6, -2, 2, 5, 10, 14], "eV": [0.0, 0.0, 0.0, 0.0, 0.0, 0.0, 0.0, 0.14, 0.24, 0.29, 0.33, 0.37]}, "structures": {"about": "Cartesian positions in Å, both relaxed in r²SCAN. The doped one has the lowest site at the interface, and began from PET-MAD's relaxed structure. Atoms count from 1.", "cell": [[-7.6993, 0.0, 0.0], [-3.8496, -11.5489, 0.0], [0.0, 0.0, 58.7172]], "boundary_z": 36.64, "held_atoms": [1, 2, 9, 10, 17, 18, 25, 26, 33, 34, 41, 42, 49, 50, 51, 52, 53, 54, 55, 56, 57, 58, 59, 60, 198, 199, 200, 201, 202, 203, 210, 211, 212, 213, 214, 215, 222, 223, 224, 225, 226, 227, 234, 235, 236, 237, 238, 239, 246, 247, 248, 249, 250, 251], "clean": ["Si -3.856 -9.312 7.873", "Si -5.780 -1.961 9.158", "Si -5.780 -0.032 10.518", "Si -3.855 -3.843 11.878", "Si -3.855 -1.918 13.239", "Si -1.930 -5.771 14.599", "Si -1.930 -3.846 15.961", "Si -7.704 -7.695 17.320", "Si -3.856 -5.462 7.873", "Si -9.630 -9.660 9.159", "Si -9.630 -7.731 10.518", "Si -7.705 -11.543 11.878", "Si -7.705 -9.618 13.238", "Si -1.930 -1.921 14.600", "Si -5.779 -11.545 15.961", "Si -7.704 -3.846 17.322", "Si -7.705 -9.312 7.873", "Si -1.931 -1.961 9.158", "Si -1.931 -0.032 10.518", "Si -7.705 -3.843 11.878", "Si -7.705 -1.918 13.239", "Si -5.780 -5.771 14.599", "Si -5.780 -3.846 15.961", "Si -3.855 -7.696 17.321", "Si -7.705 -5.462 7.873", "Si -5.781 -9.660 9.159", "Si -5.780 -7.731 10.518", "Si -3.855 -11.543 11.878", "Si -3.855 -9.618 13.238", "Si -5.780 -1.921 14.600", "Si -9.629 -11.545 15.961", "Si -3.855 -3.846 17.322", "Si -7.705 -1.613 7.873", "Si -5.780 -5.810 9.159", "Si -5.780 -3.881 10.518", "Si -3.855 -7.693 11.878", "Si -3.855 -5.768 13.238", "Si -9.629 -9.621 14.599", "Si -9.630 -7.696 15.960", "Si -7.704 -11.544 17.322", "Si -3.856 -1.613 7.873", "Si -9.630 -5.810 9.159", "Si -1.930 -3.881 10.518", "Si -7.705 -7.693 11.878", "Si -7.705 -5.768 13.238", "Si -5.780 -9.621 14.599", "Si -5.780 -7.696 15.959", "Si -3.854 -11.544 17.322", "H -3.856 -7.839 7.670", "H -3.856 -9.879 6.500", "H -3.855 -6.029 6.500", "H -3.856 -3.989 7.670", "H -7.705 -7.839 7.670", "H -7.705 -9.879 6.500", "H -7.705 -3.989 7.671", "H -7.705 -6.029 6.500", "H -7.705 -0.140 7.669", "H -7.705 -2.180 6.500", "H -3.856 -0.140 7.670", "H -3.856 -2.179 6.500", "Si -7.704 -5.772 18.683", "Si -5.779 -9.619 20.045", "Si -5.778 -7.695 21.409", "Si -3.854 -11.541 22.764", "Si -3.854 -9.621 24.134", "Si -5.785 -1.925 25.479", "Si -5.780 -0.010 26.845", "Si -3.849 -3.821 28.200", "Si -7.704 -1.921 18.682", "Si -5.779 -5.772 20.044", "Si -5.779 -3.847 21.402", "Si -3.854 -7.694 22.774", "Si -3.852 -5.767 24.134", "Si -9.625 -9.623 25.494", "Si -9.617 -7.693 26.849", "Si -3.863 -0.011 28.216", "Si -3.855 -5.772 18.683", "Si -9.629 -9.618 20.045", "Si -9.629 -7.695 21.410", "Si -7.705 -11.545 22.766", "Si -7.702 -9.623 24.131", "Si -1.932 -1.921 25.478", "Si -1.936 -0.008 26.852", "Si -7.713 -3.837 28.231", "Si -3.854 -1.920 18.682", "Si -1.930 -5.773 20.044", "Si -1.930 -3.847 21.402", "Si -7.702 -7.695 22.771", "Si -7.700 -5.766 24.128", "Si -5.780 -9.624 25.497", "Si -5.778 -7.690 26.848", "Si -0.005 -0.020 28.202", "Si -7.704 -9.618 18.683", "Si -1.929 -1.920 20.044", "Si -5.780 -11.544 21.404", "Si -7.704 -3.845 22.762", "Si -7.707 -1.919 24.118", "Si -5.779 -5.762 25.495", "Si -5.787 -3.834 26.859", "Si -3.848 -7.688 28.197", "Si -3.854 -9.619 18.683", "Si -5.779 -1.920 20.044", "Si -9.629 -11.543 21.404", "Si -3.854 -3.849 22.763", "Si -3.858 -1.925 24.121", "Si -1.922 -5.766 25.491", "Si -1.924 -3.835 26.847", "Si -7.695 -7.692 28.221", "Si -3.836 -1.923 29.603", "Si -1.973 -5.756 30.933", "Si -1.922 -3.853 32.334", "Si -7.795 -7.653 33.459", "Si -7.775 -5.882 34.981", "Si -6.288 -8.710 36.560", "Si -7.705 -9.632 29.564", "Si -1.915 -1.905 30.991", "Si -5.693 -11.505 32.349", "Si -7.692 -3.898 33.704", "Si -7.542 -2.010 35.078", "Si -5.976 -6.318 36.410", "Si -7.694 -1.919 29.611", "Si -5.763 -5.743 30.910", "Si -5.752 -3.871 32.350", "Si -4.010 -7.735 33.654", "Si -3.949 -5.806 35.091", "Si -9.625 -8.876 36.279", "Si -3.852 -9.633 29.526", "Si -5.756 -1.939 30.973", "Si -9.564 -11.528 32.285", "Si -3.821 -3.825 33.734", "Si -3.722 -1.792 35.027", "Si -9.705 -6.485 36.242", "Si -3.859 -5.746 29.537", "Si -9.650 -9.627 30.901", "Si -9.777 -7.708 32.252", "Si -7.647 -11.451 33.667", "Si -7.757 -9.443 34.928", "Si -1.781 -1.751 36.389", "Si -7.719 -5.766 29.590", "Si -5.757 -9.648 30.892", "Si -5.836 -7.704 32.189", "Si -7.574 -0.044 33.706", "Si -3.810 -9.670 35.106", "Si -5.587 -1.819 36.459", "Si -7.582 -3.050 38.649", "Mo -10.034 -7.574 38.612", "Si -8.727 -5.231 38.451", "Si -1.766 -1.847 40.937", "Mo -4.283 -6.435 40.936", "Si -3.026 -4.115 40.914", "Si -3.675 -0.670 43.191", "Mo -6.232 -5.285 43.190", "Si -4.949 -2.950 43.187", "Si -3.536 -5.362 38.739", "Mo -6.191 -9.890 38.767", "Si -4.864 -7.569 38.569", "Si -5.599 -4.145 40.949", "Mo -8.162 -8.740 40.895", "Si -6.857 -6.423 40.871", "Si -7.522 -2.990 43.167", "Mo -10.075 -7.588 43.182", "Si -8.795 -5.267 43.167", "Si -3.630 -9.902 38.716", "Mo -2.417 -2.957 38.682", "Si -1.130 -0.745 38.779", "Si -5.584 -8.735 40.898", "Mo -4.311 -1.810 40.958", "Si -6.887 -11.038 40.931", "Si -7.519 -7.608 43.149", "Mo -6.235 -0.658 43.192", "Si -8.792 -9.876 43.158", "Si -7.470 -7.570 38.577", "Mo -6.272 -0.667 38.702", "Si -8.763 -9.938 38.477", "Si -9.408 -6.447 40.850", "Mo -4.311 -11.044 40.942", "Si -3.007 -8.715 40.914", "Si -3.665 -5.300 43.170", "Mo -6.231 -9.895 43.188", "Si -4.942 -7.570 43.176", "Si -3.705 -0.643 38.687", "Mo -6.192 -5.267 38.728", "Si -5.084 -2.856 38.810", "Si -9.449 -11.054 40.876", "Mo -8.165 -4.115 40.942", "Si -6.892 -1.793 40.904", "Si -3.665 -9.913 43.171", "Mo -2.387 -2.968 43.197", "Si -1.095 -0.643 43.184", "Si -4.937 -10.931 36.826", "Si -4.473 -4.067 36.985", "Si -9.444 -11.068 45.432", "Mo -8.157 -4.126 45.445", "Si -6.870 -1.796 45.433", "Si -3.668 -9.914 47.696", "Mo -2.382 -2.969 47.702", "Si -1.094 -0.642 47.696", "Si -5.594 -8.762 49.956", "Mo -4.307 -1.814 49.956", "Si -6.870 -11.035 49.956", "Si -7.518 -7.607 52.217", "Mo -6.231 -0.659 52.217", "Si -8.794 -9.880 52.217", "Si -1.745 -1.833 45.438", "Mo -4.306 -6.435 45.447", "Si -3.021 -4.109 45.437", "Si -3.670 -0.676 47.697", "Mo -6.232 -5.280 47.701", "Si -4.945 -2.953 47.697", "Si -9.443 -11.072 49.956", "Mo -8.156 -4.124 49.956", "Si -6.870 -1.796 49.956", "Si -3.668 -9.917 52.217", "Mo -2.382 -2.969 52.217", "Si -1.095 -0.641 52.217", "Si -9.442 -6.452 45.432", "Mo -4.308 -11.051 45.446", "Si -3.017 -8.724 45.429", "Si -3.669 -5.297 47.697", "Mo -6.232 -9.898 47.702", "Si -4.944 -7.572 47.696", "Si -5.594 -4.143 49.956", "Mo -8.156 -8.744 49.956", "Si -6.870 -6.415 49.956", "Si -7.518 -2.988 52.217", "Mo -10.081 -7.589 52.217", "Si -8.794 -5.261 52.217", "Si -5.596 -4.145 45.436", "Mo -8.155 -8.744 45.442", "Si -6.871 -6.419 45.432", "Si -7.519 -2.987 47.696", "Mo -10.081 -7.589 47.701", "Si -8.794 -5.263 47.695", "Si -1.744 -1.833 49.956", "Mo -4.307 -6.434 49.956", "Si -3.020 -4.106 49.956", "Si -3.668 -0.678 52.217", "Mo -6.231 -5.279 52.217", "Si -4.944 -2.951 52.217", "Si -5.593 -8.759 45.435", "Mo -4.308 -1.815 45.451", "Si -6.869 -11.033 45.438", "Si -7.519 -7.606 47.695", "Mo -6.232 -0.659 47.701", "Si -8.794 -9.881 47.695", "Si -9.443 -6.452 49.956", "Mo -4.307 -11.053 49.956", "Si -3.020 -8.725 49.956", "Si -3.668 -5.297 52.217", "Mo -6.231 -9.899 52.217", "Si -4.944 -7.570 52.217"], "doped": ["Si -3.856 -9.312 7.753", "Si -5.780 -1.961 9.038", "Si -5.779 -0.030 10.399", "Si -3.854 -3.834 11.760", "Si -3.853 -1.907 13.122", "Si -1.928 -5.754 14.483", "Si -1.927 -3.828 15.846", "Si -7.701 -7.671 17.205", "Si -3.856 -5.462 7.753", "Si -9.630 -9.660 9.039", "Si -9.629 -7.729 10.399", "Si -7.704 -11.534 11.760", "Si -7.703 -9.607 13.121", "Si -1.928 -1.905 14.484", "Si -5.777 -11.526 15.846", "Si -7.701 -3.823 17.208", "Si -7.705 -9.312 7.753", "Si -1.931 -1.961 9.038", "Si -1.930 -0.030 10.399", "Si -7.704 -3.834 11.760", "Si -7.703 -1.907 13.122", "Si -5.778 -5.754 14.483", "Si -5.777 -3.828 15.846", "Si -3.852 -7.671 17.205", "Si -7.705 -5.462 7.753", "Si -5.781 -9.660 9.039", "Si -5.779 -7.729 10.399", "Si -3.854 -11.534 11.760", "Si -3.853 -9.607 13.121", "Si -5.778 -1.905 14.485", "Si -9.626 -11.526 15.846", "Si -3.852 -3.822 17.209", "Si -7.705 -1.613 7.753", "Si -5.780 -5.810 9.039", "Si -5.779 -3.879 10.399", "Si -3.854 -7.684 11.760", "Si -3.853 -5.757 13.121", "Si -9.627 -9.604 14.483", "Si -9.626 -7.677 15.843", "Si -7.701 -11.520 17.208", "Si -3.856 -1.613 7.753", "Si -9.630 -5.810 9.039", "Si -1.930 -3.879 10.399", "Si -7.704 -7.684 11.760", "Si -7.703 -5.757 13.121", "Si -5.778 -9.604 14.483", "Si -5.777 -7.677 15.843", "Si -3.852 -11.520 17.209", "H -3.856 -7.839 7.550", "H -3.856 -9.879 6.380", "H -3.855 -6.029 6.380", "H -3.856 -3.989 7.550", "H -7.705 -7.839 7.550", "H -7.705 -9.879 6.380", "H -7.705 -3.989 7.551", "H -7.705 -6.029 6.380", "H -7.705 -0.140 7.549", "H -7.705 -2.180 6.380", "H -3.856 -0.140 7.550", "H -3.856 -2.179 6.380", "Si -7.700 -5.747 18.570", "Si -5.775 -9.585 19.932", "Si -5.774 -7.662 21.300", "Si -3.849 -11.501 22.651", "Si -3.847 -9.582 24.027", "Si -5.773 -1.873 25.360", "Si -5.770 0.033 26.741", "Si -3.847 -3.753 28.099", "Si -7.700 -1.895 18.569", "Si -5.775 -5.742 19.932", "Si -5.774 -3.814 21.290", "Si -3.849 -7.656 22.667", "Si -3.847 -5.726 24.027", "Si -9.619 -9.581 25.389", "Si -9.611 -7.647 26.741", "Si -3.850 0.024 28.111", "Si -3.851 -5.747 18.570", "Si -9.625 -9.585 19.932", "Si -9.624 -7.662 21.301", "Si -7.698 -11.503 22.650", "Si -7.696 -9.584 24.023", "Si -1.925 -1.873 25.360", "Si -1.926 0.032 26.744", "Si -7.700 -3.754 28.105", "Si -3.850 -1.894 18.569", "Si -1.926 -5.742 19.932", "Si -1.924 -3.815 21.290", "Si -7.698 -7.656 22.665", "Si -7.696 -5.724 24.023", "Si -5.773 -9.581 25.391", "Si -5.771 -7.646 26.744", "Si 0.003 0.021 28.099", "Si -7.700 -9.591 18.569", "Si -1.925 -1.889 19.931", "Si -5.774 -11.508 21.290", "Si -7.698 -3.808 22.651", "Si -7.699 -1.877 24.004", "Si -5.773 -5.714 25.391", "Si -5.775 -3.774 26.742", "Si -3.839 -7.639 28.094", "Si -3.851 -9.592 18.569", "Si -5.775 -1.889 19.931", "Si -9.624 -11.508 21.290", "Si -3.849 -3.811 22.652", "Si -3.849 -1.880 24.003", "Si -1.919 -5.716 25.389", "Si -1.922 -3.776 26.739", "Si -7.691 -7.641 28.115", "Si -3.843 -1.867 29.532", "Si -1.932 -5.637 30.784", "Si -1.904 -3.794 32.274", "Si -7.743 -7.629 33.413", "Si -7.739 -5.859 34.926", "Si -5.929 -8.856 36.303", "Si -7.693 -9.593 29.451", "Si -1.917 -1.851 30.916", "Si -5.730 -11.454 32.284", "Si -7.669 -3.869 33.643", "Si -7.547 -1.992 35.033", "Si -5.903 -6.355 36.311", "Si -7.693 -1.862 29.530", "Si -5.756 -5.647 30.780", "Si -5.742 -3.814 32.276", "Se -3.883 -7.600 33.332", "Si -3.931 -5.484 35.256", "Si -9.688 -8.813 36.224", "Si -3.843 -9.590 29.418", "Si -5.768 -1.868 30.914", "Si -9.607 -11.467 32.268", "Si -3.813 -3.721 33.668", "Si -3.701 -1.710 35.003", "Si -9.679 -6.415 36.212", "Si -3.843 -5.687 29.420", "Si -9.636 -9.622 30.787", "Si -9.619 -7.627 31.993", "Si -7.672 -11.377 33.631", "Si -7.757 -9.395 34.930", "Si -1.778 -1.872 36.411", "Si -7.695 -5.681 29.442", "Si -5.748 -9.623 30.787", "Si -5.839 -7.632 31.991", "Si -7.649 0.019 33.684", "Si -3.943 -9.731 35.237", "Si -5.595 -1.759 36.433", "Si -7.603 -3.070 38.631", "Mo -10.025 -7.590 38.577", "Si -8.733 -5.243 38.392", "Si -1.784 -1.870 40.964", "Mo -4.287 -6.444 40.925", "Si -3.033 -4.121 40.922", "Si -3.681 -0.676 43.185", "Mo -6.236 -5.293 43.174", "Si -4.955 -2.954 43.186", "Si -3.551 -5.376 38.772", "Mo -6.163 -9.891 38.703", "Si -4.888 -7.574 38.522", "Si -5.603 -4.155 40.936", "Mo -8.168 -8.748 40.882", "Si -6.856 -6.414 40.876", "Si -7.527 -2.998 43.163", "Mo -10.079 -7.595 43.170", "Si -8.799 -5.272 43.169", "Si -3.607 -9.869 38.774", "Mo -2.429 -2.975 38.679", "Si -1.198 -0.779 38.839", "Si -5.588 -8.751 40.870", "Mo -4.322 -1.812 40.937", "Si -6.890 -11.040 40.909", "Si -7.522 -7.614 43.151", "Mo -6.241 -0.663 43.176", "Si -8.796 -9.883 43.169", "Si -7.456 -7.607 38.695", "Mo -6.301 -0.654 38.687", "Si -8.728 -9.920 38.483", "Si -9.417 -6.451 40.850", "Mo -4.321 -11.050 40.934", "Si -3.010 -8.714 40.935", "Si -3.671 -5.308 43.170", "Mo -6.239 -9.899 43.169", "Si -4.947 -7.579 43.180", "Si -3.728 -0.645 38.660", "Mo -6.184 -5.284 38.692", "Si -5.141 -2.852 38.801", "Si -9.455 -11.060 40.877", "Mo -8.168 -4.127 40.920", "Si -6.903 -1.799 40.900", "Si -3.672 -9.918 43.176", "Mo -2.394 -2.977 43.189", "Si -1.102 -0.645 43.189", "Si -4.534 -11.215 36.940", "Si -4.376 -3.956 36.996", "Si -9.448 -11.074 45.434", "Mo -8.161 -4.130 45.435", "Si -6.874 -1.800 45.433", "Si -3.671 -9.917 47.698", "Mo -2.384 -2.972 47.698", "Si -1.096 -0.643 47.699", "Si -5.594 -8.762 49.956", "Mo -4.307 -1.814 49.956", "Si -6.870 -11.035 49.956", "Si -7.518 -7.607 52.217", "Mo -6.231 -0.659 52.217", "Si -8.794 -9.880 52.217", "Si -1.749 -1.837 45.441", "Mo -4.310 -6.439 45.438", "Si -3.025 -4.114 45.441", "Si -3.672 -0.679 47.699", "Mo -6.233 -5.282 47.696", "Si -4.947 -2.954 47.699", "Si -9.443 -11.072 49.956", "Mo -8.156 -4.124 49.956", "Si -6.870 -1.796 49.956", "Si -3.668 -9.917 52.217", "Mo -2.382 -2.969 52.217", "Si -1.095 -0.641 52.217", "Si -9.445 -6.456 45.436", "Mo -4.312 -11.055 45.438", "Si -3.021 -8.727 45.431", "Si -3.672 -5.300 47.700", "Mo -6.233 -9.900 47.696", "Si -4.946 -7.573 47.698", "Si -5.594 -4.143 49.956", "Mo -8.156 -8.744 49.956", "Si -6.870 -6.415 49.956", "Si -7.518 -2.988 52.217", "Mo -10.081 -7.589 52.217", "Si -8.794 -5.260 52.217", "Si -5.600 -4.149 45.437", "Mo -8.159 -8.747 45.434", "Si -6.874 -6.423 45.432", "Si -7.521 -2.990 47.697", "Mo -10.083 -7.591 47.697", "Si -8.795 -5.263 47.697", "Si -1.744 -1.833 49.956", "Mo -4.307 -6.434 49.956", "Si -3.020 -4.106 49.956", "Si -3.668 -0.678 52.217", "Mo -6.231 -5.279 52.217", "Si -4.944 -2.951 52.217", "Si -5.598 -8.764 45.436", "Mo -4.312 -1.818 45.441", "Si -6.873 -11.036 45.436", "Si -7.521 -7.609 47.697", "Mo -6.234 -0.661 47.696", "Si -8.795 -9.882 47.697", "Si -9.443 -6.452 49.956", "Mo -4.307 -11.053 49.956", "Si -3.020 -8.725 49.956", "Si -3.668 -5.297 52.217", "Mo -6.231 -9.898 52.217", "Si -4.944 -7.570 52.217"]}, "notes_on_the_results": {"warnings": ["In r²SCAN a site about halfway to the interior of Si differs from the like site there by −0.16 eV, so that reference depends on its depth or its neighbours."]}, "run_times": ["r²SCAN relaxation in our DFT code, 30 runs (251 to 252 atoms): 334 to 932 s each on 16 vCPUs (AMD EPYC).", "search of the dopant's sites with the learned potential PET-MAD (251 atoms): 991 s on 16 vCPUs (Intel Xeon).", "r²SCAN single point in our DFT code, 11 runs (2 to 251 atoms): 3 to 439 s each on 16 vCPUs (AMD EPYC).", "run in our DFT code that needed a larger machine (251 atoms): 340 s on 16 vCPUs (AMD EPYC).", "r²SCAN single point in our DFT code, 13 runs (251 to 502 atoms): 205 to 653 s each on 32 vCPUs (AMD EPYC).", "HSE06 single point in our DFT code, 8 runs (251 atoms): 145 to 712 s each on 32 vCPUs (AMD EPYC).", "r²SCAN relaxation in our DFT code, 4 runs (502 atoms): 795 to 1,129 s each on 32 vCPUs (AMD EPYC).", "r²SCAN band edges of a bulk crystal in our DFT code, 2 runs (2 atoms): 5 s each on 16 vCPUs (AMD EPYC).", "HSE06 band edges of a bulk crystal in our DFT code (2 atoms): 7 s on 16 vCPUs (AMD EPYC)."]}